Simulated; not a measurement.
{"formula": "Ag5Au4In", "space_group": "C2/m", "property": "plasma frequency and Fermi velocity", "method": {"name": "r²SCAN", "program": "The DFT code and BoltzTraP2 26.3.1", "known_error": "In our tests on 28 metals, its plasma frequencies missed the measured ones by 13% in the median and were mostly too high, most of all in the magnets Fe and FeSn, at 1.7 and 2.6 times the measured."}, "notes": ["BoltzTraP2 interpolated the bands from 2684 irreducible k-points. The sums over the Fermi surface are at 300 K, without spin–orbit coupling. The plasma frequency is Drude's, unscreened. All electrons are taken to have one mean free path λ, which isn't calculated. Correlations that make electrons heavier are left out."], "values": {"plasma_frequency_eV": 7.32, "rms_fermi_velocity_1e5_m_per_s": 11.7, "resistivity_times_mean_free_path_1e-16_ohm_m2": 11.2, "lowest_plasma_frequency_eV": 6.68, "highest_plasma_frequency_eV": 7.73, "resistivity_times_mean_free_path_along_best_axis_1e-16_ohm_m2": 10.3, "resistivity_times_mean_free_path_along_worst_axis_1e-16_ohm_m2": 13.2}, "structure": {"cell": {"a": 14.989, "b": 4.163, "c": 5.862, "beta": 103.67}, "sites": [["Ag", "2a", 0, 0, 0], ["Ag", "4i", 0.202, 0, 0.0974], ["Ag", "4i", 0.3973, 0, 0.7108], ["Au", "4i", 0.1992, 0, 0.5943], ["Au", "4i", 0.4013, 0, 0.2035], ["In", "2c", 0, 0, 0.5]], "relaxed_in": "r²SCAN", "starting_structure": "a calculated one from the Alexandria database"}, "ground_state": {"method": "r²SCAN", "program": "dft", "energy_above_hull_meV_per_atom": 13, "magnetic_order": "none"}, "notes_on_the_results": {"notes": ["The plasma frequency is 7.73 eV at 3° from a, 7.51 along b and 6.68 at 3° from the normal to the ab plane, with a root mean square of 7.32. On their own k-mesh, these sums have 0.27 states per eV and atom at the Fermi level.", "The resistivity times λ is 10.3 × 10⁻¹⁶ Ω m² along a, 10.5 along b and 13.2 normal to the ab plane, with a harmonic mean of 11.2."]}, "run_times": {"this_property": ["r²SCAN single point with band energies, 11 runs (10 atoms, 240 k-points): from 13 s (bands at 474 k-points) to 30 s (bands at 671 k-points) on 16 vCPUs (AMD EPYC), summing to 4.2 min.", "BoltzTraP2, band interpolation and Boltzmann transport, 4 runs (10 atoms, 5 bands): from 10 s (352 irreducible k-points) to 55 s (2,684 irreducible k-points) on 4 vCPUs (AMD EPYC), summing to 98 s.", "Together these used 74 vCPU-minutes."]}}